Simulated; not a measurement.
{"formula": "CaNi2RhB", "space_group": "P4/mmm", "property": "relaxed structure and formation energy", "method": {"name": "r²SCAN", "program": "dft", "known_error": "On alloys and other crystals with few anions or none in our tests, it missed measured formation enthalpies by 0.05 eV per atom and volumes by 1.5% on average. Its competing phases and elements may have used any of our builds. Put on one zero, their energies agreed within 0.13 meV per atom in nine of ten, but about one magnetic run in fifty ended in another state."}, "notes": ["A learned potential took the relaxation's first steps, and DFT finished it. No distortion of lower symmetry was looked for, except any that an order of spins or orbitals brings, so the crystal may be unstable against one.", "The hull is built from a list of measured and predicted phases of these elements, in the same method. Most of those were relaxed by a learned potential and then loosely by DFT, which in a few left the potential's cell as it was.", "In our tests the cohesive energies of 22 transition metals missed by 0.4 eV per atom on average, and a compound carries its elements' errors in proportion.", "The states at the Fermi level are averaged over about 0.1 eV.", "Our list of phases has no other structure of this formula, so none was compared."], "values": {"formation_energy_eV_per_atom": -0.351, "energy_above_hull_meV_per_atom": 73, "cohesive_energy_eV_per_atom": 4.96, "band_gap_eV": 0.0, "states_at_fermi_level_per_eV_per_atom": 0.1, "unenhanced_sommerfeld_coefficient_mJ_per_K2_per_mol_of_atoms": 0.24, "density_g_per_cm3": 6.88, "volume_Å3_per_atom": 13.09, "magnetic_order": "none", "dimensions_of_bonding": 3, "is_polar": false, "nearest_neighbours_Å": {"Ni–B": 1.99, "Rh–B": 2.07, "Ca–Rh": 2.81}, "neighbours": {"Ca": "4 Rh at 2.81 Å and 8 Ni at 2.87 Å [cuboctahedron]", "Ni": "2 B at 1.99 Å (180° apart), 4 Ni at 2.81 Å, 4 Ca at 2.87 Å and 4 Rh at 2.87 Å", "Rh": "2 B at 2.07 Å (180° apart), 4 Ca at 2.81 Å and 8 Ni at 2.87 Å", "B": "4 Ni at 1.99 Å and 2 Rh at 2.07 Å [BNi₄Rh₂ octahedron]"}, "shortest_distances_of_other_pairs_Å": {"Ca–Ca": 3.98, "Rh–Rh": 3.98}, "lowest_mixture_of_other_formulas": [{"formula": "CaNi4B", "space_group": "P6/mmm", "share_of_atoms": 0.431, "formation_energy_eV_per_atom": -0.279, "structure_is_from": "the Materials Project"}, {"formula": "Ca7Rh20B14", "space_group": "Fmmm", "share_of_atoms": 0.318, "formation_energy_eV_per_atom": -0.693, "structure_is_from": "the Materials Project"}, {"formula": "CaNiRh", "space_group": "P4_122", "share_of_atoms": 0.134, "formation_energy_eV_per_atom": -0.345, "structure_is_from": "our own calculations"}, {"formula": "Ca3Ni7B2", "space_group": "R-3m", "share_of_atoms": 0.117, "formation_energy_eV_per_atom": -0.316, "structure_is_from": "the Materials Project"}], "energy_above_that_mixture_meV_per_atom": 73}, "structure": {"cell": {"a": 3.979, "c": 4.135}, "sites": [["Ca", "1a", 0, 0, 0], ["Ni", "2e", 0, 0.5, 0.5], ["Rh", "1c", 0.5, 0.5, 0], ["B", "1d", 0.5, 0.5, 0.5]], "relaxed_in": "r²SCAN", "before_relaxation": {"source": "a calculated one from the Alexandria database", "space_group": "P4/mmm", "cell": {"a": 3.974, "c": 4.126}, "sites": [["Ca", "1a", 0, 0, 0], ["Ni", "2e", 0, 0.5, 0.5], ["Rh", "1c", 0.5, 0.5, 0], ["B", "1d", 0.5, 0.5, 0.5]]}}, "notes_on_the_results": {"notes": ["The formation energy is relative to fcc Ca, ferromagnetic fcc Ni, fcc Rh and α-rhombohedral B.", "No lower state came from starting with parallel spins.", "Its electrons could fill whole bands, but these overlap the next by at least 1.09 eV."]}, "run_times": {"relaxation_and_ground_state": ["The learned potential PET-OMat, first guess at the structure, which DFT may not use (5 atoms): 12 s on 4 vCPUs (AMD EPYC).", "r²SCAN single point, 5 runs (5 atoms): from 4 s (490 k-points, light settings) to 7 s (490 k-points, spin-polarised, light settings) on 4 vCPUs (AMD EPYC), summing to 30 s.", "r²SCAN relaxation (5 atoms, 588 k-points, 5 steps): 11 s on 4 vCPUs (AMD EPYC).", "r²SCAN single point with band energies (5 atoms, 686 k-points, bands at 292 k-points): 10 s on 4 vCPUs (AMD EPYC).", "Together these used 4.2 vCPU-minutes."]}}